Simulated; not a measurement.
{"formula": "AlSb", "space_group": "F-43m", "property": "a dopant's or impurity's charge states, levels and formation energy", "of": {"defect": "interstitial Ti"}, "series": ["Guests between the atoms in AlSb (F-43m)", "Ti between the atoms in different crystals"], "results": {"r²SCAN+rVV10": {"method": {"name": "r²SCAN+rVV10 supercell at one k-point, searched from several starting structures in PBEsol, corrected for its size, and set against HSE06's band edges, with the energies of the states that are stable or nearly so from a larger supercell of 128 atoms at four k-points", "program": "VASP 6.6.1 for the supercells and the alignment of the band edges, and our DFT code for the host's permittivities, gap in HSE06 and competing phases, with our own scripts for the search, the relaxations and the size correction", "known_error": "As it's run here, against 10 measured levels of interstitials (all in Si or Ge), this method was 0.08 eV off on average, or 7% of the gap (18% at worst), where guessing mid-gap is 27% off. Any that it didn't find in the gap (2) count as at its edge. That passed our mark. The tests of the method as it's run here weren't blind: the calculation, and our rules for which values count, were refined after results on those cases had been seen, though nothing was fitted to them. Formation energies were checked only for 8 interstitial 3d metals in Si, and were 0.43 eV (16%) from measured ones on average, and mostly too low.", "formation_energies": "They are VASP's, all lowered by 0.05 eV, which is our DFT code's difference from it on single points at a charge of +1, each with its own elements. That is because VASP's PAW files here are lighter."}, "values": {"host_band_gap_in_HSE06_eV": 1.76, "stable_charges": [2, 1, 0], "transition_levels": [{"charges": "+2/+1", "above_valence_band_eV": 0.23, "below_conduction_band_eV": 1.53}, {"charges": "+1/0", "above_valence_band_eV": 1.6, "below_conduction_band_eV": 0.16}], "formation_energy_with_fermi_level_at_valence_band_top_eV": {"+3": 1.25, "+2": 0.81, "+1": 1.04, "0": 2.64, "-1": 4.51, "-2": 6.78}, "formation_energy_with_fermi_level_in_mid_gap_eV": 1.92, "growth_for_these_energies": {"favours_the_defect": "most", "chemical_potentials_from_elements_at_0_K_eV": {"Ti": -0.97}, "in_equilibrium_with": ["solid TiAl₃", "solid TiSb from the Materials Project"]}, "unpaired_electrons": {"+2": 2, "+1": 3, "0": 2}, "capture_of_a_carrier": {"check_of_the_relaxation_energy": {"method": "r²SCAN+rVV10 in VASP, on its own structures, corrected for each cell's size", "in_the_first_supercell_at_one_k_point_eV": 0.1, "in_128_atoms_with_four_k_points_eV": 0.09}, "charge_before": 2, "captures": "electron", "zero_phonon_line_eV": 1.53, "relaxation_energy_eV": 0.1, "mean_phonon_energy_meV": 27, "huang_rhys_factor": 3.7, "classical_barrier_to_nonradiative_capture_eV": 5.12, "emission_peak_if_radiative_eV": 1.43, "emission_width_at_300_K_eV": 0.18}}, "bader_charges": {"method": "Bader's partition of r²SCAN+rVV10's density in our DFT code, on VASP's structures and spins, in units of e. They are usually much smaller than formal charges.", "by_the_cell's_charge": {"+2": {"guest": 1.11, "nearest_neighbours": [{"element": "Al", "count": 4, "mean_charge": 1.72, "in_the_perfect_crystal": 1.84}, {"element": "Sb", "count": 6, "mean_charge": -1.77, "in_the_perfect_crystal": -1.84}]}, "+1": {"guest": 0.93, "nearest_neighbours": [{"element": "Al", "count": 4, "mean_charge": 1.71, "in_the_perfect_crystal": 1.84}, {"element": "Sb", "count": 6, "mean_charge": -1.82, "in_the_perfect_crystal": -1.84}]}, "0": {"guest": 0.83, "nearest_neighbours": [{"element": "Al", "count": 4, "mean_charge": 1.65, "in_the_perfect_crystal": 1.84}, {"element": "Sb", "count": 6, "mean_charge": -1.83, "in_the_perfect_crystal": -1.84}]}}}, "second_code": {"method": "Our DFT code repeated the stable states in r²SCAN+rVV10 as single points on VASP's structures and spins, with its own PAW files and its own energies of the elements. It then searched each for a lower electronic state, with the spin free and the atoms held. The structures, the band edges, any change in a larger supercell and any hydrogen-like estimate are taken from the first calculation, so those aren't checked.", "levels_above_valence_band": {"(+2/+1)": {"VASP_eV": 0.23, "dft_eV": 0.24, "difference_as_percent_of_the_gap": 0.7}, "(+1/0)": {"VASP_eV": 1.6, "dft_eV": 1.62, "difference_as_percent_of_the_gap": 1.4}}, "formation_energy_from_the_elements_in_mid_gap": {"VASP_eV": 1.0, "dft_eV": 0.95, "difference_as_percent": -5.2}, "search_by_charge": {"+2": "It found no state more than 0.05 eV lower.", "+1": "It found no state more than 0.05 eV lower.", "0": "It found no state more than 0.05 eV lower."}}}, "HSE06": {"method": {"name": "HSE06 supercell at one k-point, with the atoms relaxed from where r²SCAN+rVV10 left them after a search in PBEsol, and corrected for its size, with r²SCAN+rVV10's changes of energy in a larger supercell of 128 atoms at four k-points", "program": "Our DFT code, after the semilocal runs in VASP 6.6.1, with our own scripts for the search, the relaxations and the size correction", "known_error": "As it's run here, against 9 measured levels of interstitials (all in Si or Ge), this method was 0.13 eV off on average, or 12% of the gap (28% at worst), where guessing mid-gap is 26% off. Any that it didn't find in the gap (2) count as at its edge. That missed our pass mark, since it lacked over a fifth of the levels. It gave no value for 1 more. The tests of the method as it's run here weren't blind: the calculation, and our rules for which values count, were refined after results on those cases had been seen, though nothing was fitted to them."}, "values": {"host_band_gap_eV": 1.76, "stable_charges": [2, 1, 0], "transition_levels": [{"charges": "+2/+1", "above_valence_band_eV": 0.25, "below_conduction_band_eV": 1.51}, {"charges": "+1/0", "above_valence_band_eV": 1.65, "below_conduction_band_eV": 0.1}], "capture_of_a_carrier": {"check_of_the_relaxation_energy": {"method": "r²SCAN+rVV10 in VASP, on its own structures, corrected for each cell's size", "in_the_first_supercell_at_one_k_point_eV": 0.1, "in_128_atoms_with_four_k_points_eV": 0.09}, "charge_before": 2, "captures": "electron", "zero_phonon_line_eV": 1.51, "relaxation_energy_eV": 0.1, "mean_phonon_energy_meV": 34, "huang_rhys_factor": 3.0, "classical_barrier_to_nonradiative_capture_eV": 4.97, "emission_peak_if_radiative_eV": 1.41, "emission_width_at_300_K_eV": 0.18}}}, "DD-RSH-CAM": {"method": {"name": "DD-RSH-CAM supercell at one k-point, with the atoms relaxed from where r²SCAN+rVV10 left them after a search in PBEsol, and corrected for its size, with r²SCAN+rVV10's changes of energy in a larger supercell of 128 atoms at four k-points", "program": "Our DFT code, after the semilocal runs in VASP 6.6.1, with our own scripts for the search, the relaxations and the size correction", "known_error": "As it's run here, against 9 measured levels of interstitials (all in Si or Ge), this method was 0.23 eV off on average, or 20% of the gap (54% at worst), and mostly too high, where guessing mid-gap is 26% off. Any that it didn't find in the gap (2) count as at its edge. That missed our pass mark, since it lacked over a fifth of the levels. It gave no value for 1 more. The tests of the method as it's run here weren't blind: the calculation, and our rules for which values count, were refined after results on those cases had been seen, though nothing was fitted to them."}, "values": {"host_band_gap_eV": 1.79, "stable_charges": [2, 1, 0], "transition_levels": [{"charges": "+2/+1", "above_valence_band_eV": 0.45, "below_conduction_band_eV": 1.34}, {"charges": "+1/0", "above_valence_band_eV": 1.67, "below_conduction_band_eV": 0.12, "doubt": "One of its states may have a widely spread carrier, so it is less sure"}], "capture_of_a_carrier": {"check_of_the_relaxation_energy": {"method": "r²SCAN+rVV10 in VASP, on its own structures, corrected for each cell's size", "in_the_first_supercell_at_one_k_point_eV": 0.1, "in_128_atoms_with_four_k_points_eV": 0.09}, "charge_before": 2, "captures": "electron", "zero_phonon_line_eV": 1.34, "relaxation_energy_eV": 0.11, "mean_phonon_energy_meV": 34, "huang_rhys_factor": 3.1, "classical_barrier_to_nonradiative_capture_eV": 3.62, "emission_peak_if_radiative_eV": 1.24, "emission_width_at_300_K_eV": 0.19}}}}, "agreement": "The functionals r²SCAN+rVV10, HSE06 and DD-RSH-CAM agree that this defect can turn positive (a donor level), and that it is stable at a charge of +2, +1 and 0. A level counts here however deep it is, and needn't dope the crystal. Of the levels that can be compared, (+2/+1) differs most: r²SCAN+rVV10, HSE06 and DD-RSH-CAM put it 13%, 14% and 25% of the way up their gaps, and differ by 12% of the gap. These results aren't independent: the hybrids start from r²SCAN+rVV10's structures and spins, or from each other's, and try no other charge, and r²SCAN+rVV10 takes HSE06's band edges.", "formation_energy_from_the_elements_in_mid_gap": {"about": "The guest comes from its element at 0 K, and any atom that it replaces returns to its own, so no compound limits their chemical potentials. The Fermi level is in the middle of HSE06's gap, and each method has its own lowest charge there. The elements have r²SCAN's structures and magnetic orders in each method, but for weak moments and moves worth under 0.05 eV, and any change that r²SCAN found in a larger supercell is added in each. Unless it's noted otherwise, the r²SCAN and rev-vdW-DF2 values are VASP's, shifted by our DFT code's difference from it on single points in r²SCAN. The HSE06 value comes from the same code and supercells as its levels, with no dispersion forces. The rev-vdW-DF2 value comes from single points in VASP on r²SCAN's structures and spins, at each charge within 0.5 eV of the lowest in r²SCAN. HSE06's and rev-vdW-DF2's formation energies haven't been checked against measurements. HSE06's value rests on elemental Ti, and a hybrid is poorly suited to a metal with partly filled d bands.", "r²SCAN+rVV10": {"program": "VASP, shifted towards our DFT code", "charge": 1, "energy_eV": 0.95}, "HSE06": {"program": "our DFT code", "charge": 1, "energy_eV": 0.87, "by_charge_with_fermi_level_at_valence_band_top_eV": {"+2": -0.26, "+1": -0.01, "0": 1.64}}, "rev-vdW-DF2": {"program": "VASP, shifted towards our DFT code", "charge": 1, "energy_eV": 1.39}, "agreement": {"on_the_sign": "they agree", "spread_eV": 0.52, "spread_as_percent_of_the_mean_size": 49}}, "explaining_quantities": {"about": "These are for the first supercell, and the charges that came out stable, except those whose energy is only an estimate. Each functional relaxes from the last one's structure, and stops once it's predicted to gain under 8 meV more (16 in r²SCAN, after its first step), so distances may be a few hundredths of an Å off its own minimum, or still the last one's. One k-point can split bonds that should be equal, by as much as 6% for a soft centre in a narrow gap, and so a splitting of that size doesn't show a real distortion. A guest's move off its site may be false too. Orbitals are Kohn–Sham ones at the supercell's one k-point, which misses the band edges, and count from that functional's own valence-band top with no correction for the cell's charge, so they aren't transition levels. The nearest atoms needn't all be bonded.", "host_band_edges_on_r²SCAN+rVV10's_structure_with_the_mean_potentials_aligned": {"r²SCAN+rVV10": {"valence_band_top_eV": 0.0, "conduction_band_bottom_eV": 1.42}, "HSE06": {"valence_band_top_eV": -0.26, "conduction_band_bottom_eV": 1.49}}, "host_static_permittivity_in_r²SCAN_principal_values": [11.5, 11.5, 11.5], "r²SCAN+rVV10": {"moments_and_shares": "within VASP's atomic spheres", "by_charge": {"+2": {"no_atom_moved_in_this_functional": true, "nearest_atoms_Å": {"Al": [2.77, 2.77, 2.82, 2.83], "Sb": [2.97, 3.07, 3.08, 3.08, 3.08, 3.11]}, "largest_move_of_a_host_atom_Å": 0.19, "the_cell's_moment_μB": 2, "moment_on_the_guest_μB": 1.47, "highest_filled_orbital": {"eV": -0.18, "percent_on_the_guest": 61}, "lowest_empty_orbital": {"eV": 0.42, "percent_on_the_guest": 78}}, "+1": {"no_atom_moved_in_this_functional": true, "nearest_atoms_Å": {"Al": [2.75, 2.76, 2.79, 2.79], "Sb": [3.07, 3.07, 3.07, 3.07, 3.08, 3.09]}, "largest_move_of_a_host_atom_Å": 0.11, "the_cell's_moment_μB": 3, "moment_on_the_guest_μB": 1.83, "highest_filled_orbital": {"eV": 0.32, "percent_on_the_guest": 75}, "lowest_empty_orbital": {"eV": 1.55, "percent_on_the_guest": 35}}, "0": {"nearest_atoms_Å": {"Al": [2.64, 2.73, 2.78, 2.79], "Sb": [3.08, 3.08, 3.08, 3.09, 3.12, 3.12]}, "largest_move_of_a_host_atom_Å": 0.11, "the_cell's_moment_μB": 2, "moment_on_the_guest_μB": 1.45, "highest_filled_orbital": {"eV": 1.35, "percent_on_the_guest": 51}, "lowest_empty_orbital": {"eV": 1.64, "percent_on_the_guest": 38}}}}, "HSE06": {"moments_and_shares": "Hirshfeld's and Voronoi's, in our DFT code", "by_charge": {"+2": {"nearest_atoms_Å": {"Al": [2.79, 2.79, 2.83, 2.84], "Sb": [3.0, 3.08, 3.08, 3.09, 3.09, 3.11]}, "largest_move_of_a_host_atom_Å": 0.19, "the_cell's_moment_μB": 2, "moment_on_the_guest_μB": 1.59, "highest_filled_orbital": {"eV": -0.25, "percent_on_the_guest": 1}, "lowest_empty_orbital": {"eV": 1.13, "percent_on_the_guest": 50}}, "+1": {"nearest_atoms_Å": {"Al": [2.75, 2.76, 2.78, 2.78], "Sb": [3.08, 3.08, 3.09, 3.09, 3.09, 3.1]}, "largest_move_of_a_host_atom_Å": 0.11, "the_cell's_moment_μB": 3, "moment_on_the_guest_μB": 2.02, "highest_filled_orbital": {"eV": 0.19, "percent_on_the_guest": 50}, "lowest_empty_orbital": {"eV": 1.94, "percent_on_the_guest": 9}}, "0": {"no_atom_moved_in_this_functional": true, "nearest_atoms_Å": {"Al": [2.64, 2.73, 2.78, 2.79], "Sb": [3.08, 3.08, 3.08, 3.09, 3.12, 3.12]}, "largest_move_of_a_host_atom_Å": 0.11, "the_cell's_moment_μB": 2, "moment_on_the_guest_μB": 1.68, "highest_filled_orbital": {"eV": 1.55, "percent_on_the_guest": 20}, "lowest_empty_orbital": {"eV": 2.04, "percent_on_the_guest": 9}}}}, "DD-RSH-CAM": {"moments_and_shares": "Hirshfeld's and Voronoi's, in our DFT code", "by_charge": {"+2": {"nearest_atoms_Å": {"Al": [2.8, 2.8, 2.83, 2.84], "Sb": [3.01, 3.08, 3.08, 3.09, 3.09, 3.12]}, "largest_move_of_a_host_atom_Å": 0.2, "the_cell's_moment_μB": 2, "moment_on_the_guest_μB": 1.64, "highest_filled_orbital": {"eV": -0.24, "percent_on_the_guest": 1}, "lowest_empty_orbital": {"eV": 1.48, "percent_on_the_guest": 40}}, "+1": {"nearest_atoms_Å": {"Al": [2.75, 2.76, 2.78, 2.78], "Sb": [3.08, 3.08, 3.09, 3.09, 3.09, 3.1]}, "largest_move_of_a_host_atom_Å": 0.11, "the_cell's_moment_μB": 3, "moment_on_the_guest_μB": 2.05, "highest_filled_orbital": {"eV": 0.06, "percent_on_the_guest": 48}, "lowest_empty_orbital": {"eV": 1.99, "percent_on_the_guest": 6}}, "0": {"nearest_atoms_Å": {"Al": [2.68, 2.74, 2.8, 2.8], "Sb": [3.07, 3.07, 3.09, 3.09, 3.1, 3.1]}, "largest_move_of_a_host_atom_Å": 0.12, "the_cell's_moment_μB": 2, "moment_on_the_guest_μB": 1.9, "highest_filled_orbital": {"eV": 1.58, "percent_on_the_guest": 10}, "lowest_empty_orbital": {"eV": 2.07, "percent_on_the_guest": 8}}}}}, "structure": {"host": {"relaxed_in": "r²SCAN+rVV10", "relaxed_by": "our DFT code", "cell": {"a": 6.158}, "sites": [["Al", "4a", 0, 0, 0], ["Sb", "4c", 0.25, 0.25, 0.25]], "starting_structure": "a measured one from the Crystallography Open Database"}, "defect_in_r²SCAN+rVV10": {"supercell_vectors_Å": [[9.237, 0.0, -9.237], [0.0, 9.237, -9.237], [9.237, 9.237, 0.0]], "the_16_nearest_atoms_from_the_guest_by_charge_Å": {"+2": [["Al", 1.58, 1.62, 1.59], ["Al", -1.59, 1.62, -1.58], ["Al", -1.67, -1.56, 1.66], ["Al", 1.67, -1.57, -1.66], ["Sb", 0.0, -2.97, 0.0], ["Sb", 0.02, 0.02, -3.07], ["Sb", 3.08, 0.02, -0.02], ["Sb", -0.02, 0.02, 3.08], ["Sb", -3.08, 0.02, 0.02], ["Sb", 0.0, 3.11, 0.0], ["Al", 1.55, -4.57, 1.55], ["Al", -1.56, -4.57, -1.55], ["Al", -1.56, -1.53, -4.62], ["Al", 4.62, -1.53, 1.56], ["Al", 1.55, -1.53, 4.62], ["Al", -4.63, -1.53, -1.56]], "+1": [["Al", 1.59, 1.58, 1.59], ["Al", -1.59, 1.58, -1.6], ["Al", 1.6, -1.62, -1.6], ["Al", -1.6, -1.62, 1.6], ["Sb", 3.07, -0.01, -0.01], ["Sb", 0.0, 3.07, 0.0], ["Sb", -0.01, -0.01, 3.07], ["Sb", -3.07, -0.01, 0.01], ["Sb", 0.01, -0.01, -3.08], ["Sb", 0.0, -3.09, 0.0], ["Al", -1.56, 4.6, 1.55], ["Al", 1.55, 4.6, -1.56], ["Al", 4.61, 1.53, -1.56], ["Al", 4.61, -1.57, 1.54], ["Al", -1.57, 1.53, 4.61], ["Al", -4.62, 1.53, 1.56]], "0": [["Al", 1.54, 1.5, 1.54], ["Al", -1.59, 1.54, -1.6], ["Al", -1.6, -1.6, 1.62], ["Al", 1.62, -1.6, -1.61], ["Sb", -0.03, 3.08, -0.03], ["Sb", -0.02, -3.08, -0.02], ["Sb", -3.08, -0.02, 0.01], ["Sb", 0.02, -0.02, -3.09], ["Sb", 3.12, 0.0, -0.05], ["Sb", -0.05, 0.0, 3.12], ["Al", 1.54, 4.58, -1.56], ["Al", -1.56, 4.59, 1.54], ["Al", 1.52, -1.56, 4.61], ["Al", 4.61, -1.57, 1.51], ["Al", -4.62, 1.52, 1.56], ["Al", 1.53, -4.63, 1.53]]}}}, "notes": {"on all the methods": ["Charges from +4 to −2 were calculated, in a supercell of 54 atoms whose images lie 13.1 Å apart. There, at one mean-value k-point, away from Γ, VASP relaxed 88 defect structures with PBEsol, and then, with r²SCAN+rVV10, the best at each charge that the defect held. A relaxation stops, often at its first step in the second functional, once it is predicted to gain under 4 meV more in the first or 8 meV in the second (16 after its first step), and that gain is counted. One that runs out of steps may have up to 50 meV left. The size correction (after Kumagai and Oba) uses a static permittivity of 11.5. Of the structures in PBEsol, 60 began from random places, at charges of +3, +2, +1, 0 and −1. Where PBEsol left other forms near the best there, the lowest few were relaxed in r²SCAN+rVV10 too. Last, one in PBEsol began from the best structure of a nearby charge. That stage found no clearly lower state that is counted.", "Only its likeliest places and some random ones were calculated, so a lower one may have been missed.", "A guest that takes a host atom's site, and leaves that atom between the others, can count as this defect too, but the search often misses such forms. The values aren't compared with those of the two as separate defects, which may cost less.", "Only the nearest neighbours are listed, so longer bonds may be left out.", "Every value leaves out spin–orbit coupling, which in r²SCAN+rVV10 narrows the host's gap by 0.21 eV (14%).", "The host was relaxed with its symmetry kept. On a coarser k-mesh that both codes took, VASP's gap with the supercell's PAW files differs from our DFT code's in HSE06 by +0.052 eV (+3.0%), and in DD-RSH-CAM by +0.204 eV (+11.4%). The conduction-band bottom is set by our DFT code's gap, so depths below it from VASP's cells would change by as much against VASP's own.", "DD-RSH-CAM's share of exact exchange comes from the electronic permittivity in r²SCAN, and wasn't made self-consistent. Fitted to the screening in the random-phase approximation on r²SCAN's bands, its inverse range is 1.14 Å⁻¹.", "The search can still miss a lower structure. In 91 settled defects of a random sample, twelve further random starting structures at each charge that they held lowered the least energy at some Fermi level by over 0.1 eV in 11, in r²SCAN's first supercell. The median of those falls was 0.4 eV (17% of the gap), and the largest 1.9 eV. Counting unstable charges too, 27 of 424 states fell by over 0.1 eV. This record's values include no such further random structures.", "To scale any error here, 0.1 eV is 5.7% of this crystal's gap in HSE06. The tests and other runs of ours that the methods' notes cite mostly used earlier builds of the programs."], "on r²SCAN+rVV10": ["Aligned by the mean electrostatic potential, HSE06's valence-band top lies 0.26 eV below r²SCAN+rVV10's, and its conduction-band bottom 0.07 eV above r²SCAN+rVV10's, whose gap is 1.42 eV with the supercell's settings. Unless it is said below, a deep level stays put while those edges move, so its depth changes by that edge's shift.", "With r²SCAN+rVV10, VASP also relaxed the states that are stable or nearly so in a larger supercell, of 128 atoms whose images lie 17.4 Å apart, and corrected them likewise. That changed their energies by −0.01 eV at +2, −0.01 eV at +1, −0.02 eV at 0 and −0.08 eV at −1. In that cell they and the perfect crystal were last relaxed with four k-points in place of one, which by itself changed their energies by up to 0.03 eV. The results include those changes, while the structures and the relaxation that follows a capture are the first cell's. Any other charge takes the change of the nearest one that was repeated. Counting from the valence-band top, the first cell alone gave (+2/+1) at 0.23 eV; (+1/0) at 1.61 eV.", "No negative state was found to be stable in the gap (though the crossing (0/−1) lies only 0.12 eV inside the conduction band).", "At a charge of +2, with two unpaired electrons and 92% of the atoms' spin on one Ti, it has 4 Al at 2.77 to 2.83 Å and 6 Sb at 2.97 to 3.11 Å. At a charge of +1, with three unpaired electrons and 92% of the atoms' spin on one Ti, it has 4 Al at 2.75 to 2.79 Å and 6 Sb at 3.07 to 3.09 Å. At a charge of 0, with two unpaired electrons and 90% of the atoms' spin on one Ti, it has 4 Al at 2.64 to 2.79 Å and 6 Sb at 3.08 to 3.12 Å.", "From its element at 0 K, whatever else that would form, it costs 0.97 eV less.", "At a charge of +2 the defect can capture an electron from the conduction-band bottom, which frees 1.53 eV. The atoms then move, by 1.7 amu^½ Å in mass-weighted distance, and give 0.10 eV to phonons, so the emission peaks at 1.43 eV. By the forces that set off that motion, the phonons' mean energy is 27 meV, and so the Huang–Rhys factor is 3.7. That makes the band 0.12 eV wide at half its height in the cold, and 0.18 eV at 300 K. The two states' parabolas cross 5.1 eV up, which is the classical barrier to capture without light. Any error in HSE06's gap passes into these energies. Stiff modes rule the phonons' mean energy, so the Huang–Rhys factor is a lower bound. This isn't the light of a transition within Ti's own d or f shells, which wasn't calculated. In our tests of an earlier version of this method in GaN, emission peaks were 0.15 to 0.9 eV too low, or 4 to 26% of its gap.", "Where Ti has a partly filled d or f shell, its levels are less sure, since r²SCAN misplaces such a shell. That near the valence-band top, and at so high a charge, (+2/+1) may not lie in the gap at all, given the error of the correction for the cell's size.", "With the Fermi level at the valence-band top, the formation energy is 1.99 eV at a charge of +4. By these runs that charge is never stable, and in a larger cell the defect may not keep it.", "At a charge of +3, where it isn't stable, the last carriers may be the band's own, which only so small a cell holds near the defect. The size correction reaches 1.5 eV in the first supercell, so the energy at a charge of +3 is less sure. The level (+2/+1) lies inside r²SCAN's own valence band, and would leave the gap if it moved with that edge to HSE06's.", "The chemical potentials rest on energies at 0 K in r²SCAN+rVV10, by our DFT code, of the elements, the host and any competing phases, each relaxed within its symmetry and searched for lower magnetic states in small cells. Those phases were picked from lists of known and predicted crystals by earlier calculations and learned potentials' estimates, so one may have been missed. Unmeasured cells that seem to be only the host with a little of the guest weren't counted."], "on HSE06": ["Our DFT code then relaxed the perfect cell and eight of the defect's structures in HSE06, on the same lattice but without dispersion forces. The perfect cell's atoms hardly moved. The valence-band top is the perfect cell's highest level, moved by HSE06's step from its k-point to the true top, and the gap of 1.8 eV is HSE06's by our DFT code.", "At each structure's end our DFT code searched for a lower electronic state, with the net spin free. The atoms were held in that search, so it can miss a state that is lower only once they have moved. For the states that count it found none more than 0.03 eV lower.", "With r²SCAN+rVV10, VASP also relaxed the states that are stable or nearly so in a larger supercell, of 128 atoms whose images lie 17.4 Å apart, and corrected them likewise. That changed their energies by −0.01 eV at +2, −0.01 eV at +1, −0.02 eV at 0 and −0.08 eV at −1. In that cell they and the perfect crystal were last relaxed with four k-points in place of one, which by itself changed their energies by up to 0.03 eV. HSE06 wasn't run in that cell, and its energies at those charges are given the same changes. Any other charge takes the change of the nearest one that was repeated.", "As the Fermi level rises through the gap, the defect's charge goes from +2 to +1, then 0. (+2/+1) lies 0.25 eV above the valence-band top and 1.51 eV below the conduction-band bottom. (+1/0) lies 1.65 eV above the valence-band top and 0.10 eV below the conduction-band bottom. No negative state was found to be stable in the gap (though the crossing (0/−1) lies only 0.18 eV inside the conduction band).", "Counting from the valence-band top, the study from r²SCAN+rVV10's energies, in the same gap, has (+2/+1) at 0.23 eV; (+1/0) at 1.60 eV.", "At a charge of +2, with two unpaired electrons and 79% of the atoms' spin on one Ti, it has 4 Al at 2.79 to 2.84 Å and 6 Sb at 3.00 to 3.11 Å. At a charge of +1, with three unpaired electrons and 67% of the atoms' spin on one Ti, it has 4 Al at 2.75 to 2.78 Å and 6 Sb at 3.09 Å. At a charge of 0, with two unpaired electrons and 73% of the atoms' spin on one Ti, it has 4 Al at 2.64 to 2.79 Å and 6 Sb at 3.08 to 3.12 Å.", "The defect's own relaxation in HSE06 gained 0.01 eV at +4, 0.01 eV at +3, 0.01 eV at +2, 0.00 eV at +1, 0.00 eV at 0, 0.00 eV at −1 and 0.00 eV at −2.", "At a charge of +2 the defect can capture an electron from the conduction-band bottom, which frees 1.51 eV. The atoms then move, by 1.5 amu^½ Å in mass-weighted distance, and give 0.10 eV to phonons, so the emission peaks at 1.41 eV. By the forces that set off that motion, the phonons' mean energy is 34 meV, and so the Huang–Rhys factor is 3.0. That makes the band 0.14 eV wide at half its height in the cold, and 0.18 eV at 300 K. The two states' parabolas cross 5.0 eV up, which is the classical barrier to capture without light. Any error in HSE06's gap passes into these energies. Stiff modes rule the phonons' mean energy, so the Huang–Rhys factor is a lower bound. This isn't the light of a transition within Ti's own d or f shells, which wasn't calculated. This hybrid's light, as it's calculated here, wasn't checked against measurement.", "Where Ti has a partly filled d or f shell, its levels are less sure, since its starting structures and spins come from semilocal functionals, and a hybrid too can misplace such a shell. That near the valence-band top, and at so high a charge, (+2/+1) may not lie in the gap at all, given the error of the correction for the cell's size."], "on DD-RSH-CAM": ["Our DFT code then relaxed the perfect cell and eight of the defect's structures in DD-RSH-CAM, on the same lattice but without dispersion forces. The perfect cell's atoms hardly moved. The valence-band top is the perfect cell's highest level, moved by DD-RSH-CAM's step from its k-point to the true top, and the gap of 1.8 eV is DD-RSH-CAM's by our DFT code. DD-RSH-CAM's share of exact exchange falls from 100% at short range to 10% at long range, which is the inverse of the crystal's electronic permittivity, and is half way between at 0.4 Å.", "A carrier is widely spread in the hybrid. Such an electron's level is less sure, and for interstitial 3d metals in Si has come out too shallow.", "At each structure's end our DFT code searched for a lower electronic state, with the net spin free. The atoms were held in that search, so it can miss a state that is lower only once they have moved. At a charge of +4 it found a state 0.04 eV lower, with a net moment of 2.0 μB, which isn't counted, since a carrier is in a band or a wide orbital there, which gains too much by exchange with itself in so small a cell. At a charge of −2 it found a state 0.19 eV lower, with a net moment of 0.0 μB, which isn't counted, since a carrier is in a band or a wide orbital there, which gains too much by exchange with itself in so small a cell.", "With r²SCAN+rVV10, VASP also relaxed the states that are stable or nearly so in a larger supercell, of 128 atoms whose images lie 17.4 Å apart, and corrected them likewise. That changed their energies by −0.01 eV at +2, −0.01 eV at +1, −0.02 eV at 0 and −0.08 eV at −1. In that cell they and the perfect crystal were last relaxed with four k-points in place of one, which by itself changed their energies by up to 0.03 eV. DD-RSH-CAM wasn't run in that cell, and its energies at those charges are given the same changes. Any other charge takes the change of the nearest one that was repeated.", "As the Fermi level rises through the gap, the defect's charge goes from +2 to +1, then 0. (+2/+1) lies 0.45 eV above the valence-band top and 1.34 eV below the conduction-band bottom. (+1/0) lies 1.67 eV above the valence-band top and 0.12 eV below the conduction-band bottom. No negative state was found to be stable in the gap (though the crossing (0/−1) lies only 0.18 eV inside the conduction band).", "Counting from the valence-band top, the study from r²SCAN+rVV10's energies, in HSE06's gap of 1.8 eV, has (+2/+1) at 0.23 eV; (+1/0) at 1.60 eV. That puts (+2/+1) 1.53 eV and (+1/0) 0.16 eV below HSE06's conduction-band bottom.", "At a charge of +2, with two unpaired electrons and 81% of the atoms' spin on one Ti, it has 4 Al at 2.80 to 2.84 Å and 6 Sb at 3.01 to 3.12 Å. At a charge of +1, with three unpaired electrons and 68% of the atoms' spin on one Ti, it has 4 Al at 2.75 to 2.78 Å and 6 Sb at 3.09 Å. At a charge of 0, with two unpaired electrons and 72% of the atoms' spin on one Ti, it has 4 Al at 2.68 to 2.80 Å and 6 Sb at 3.07 to 3.10 Å.", "In DD-RSH-CAM some of the charge is in a band at a charge of +3, so that state is left out.", "The defect's own relaxation in DD-RSH-CAM gained 0.01 eV at +4, 0.03 eV at +2, 0.01 eV at +1, 0.02 eV at 0, 0.02 eV at −1 and 0.00 eV at −2. At a charge of 0 a carrier has a wide orbital, which in so small a cell gains up to 0.16 eV too much by exchange with itself, so it may be bound that much less.", "At a charge of +2 the defect can capture an electron from the conduction-band bottom, which frees 1.34 eV. The atoms then move, by 1.5 amu^½ Å in mass-weighted distance, and give 0.11 eV to phonons, so the emission peaks at 1.24 eV. By the forces that set off that motion, the phonons' mean energy is 34 meV, and so the Huang–Rhys factor is 3.1. That makes the band 0.14 eV wide at half its height in the cold, and 0.19 eV at 300 K. The two states' parabolas cross 3.6 eV up, which is the classical barrier to capture without light. Any error in DD-RSH-CAM's gap passes into these energies. Stiff modes rule the phonons' mean energy, so the Huang–Rhys factor is a lower bound. This isn't the light of a transition within Ti's own d or f shells, which wasn't calculated. This hybrid's light, as it's calculated here, wasn't checked against measurement.", "Where Ti has a partly filled d or f shell, its levels are less sure, since its starting structures and spins come from semilocal functionals, and a hybrid too can misplace such a shell."]}, "run_times": ["HSE06 single point, with a search for lower states, in our DFT code (54 atoms): 14 s on one H200.", "HSE06 relaxation, with a search for lower states, in our DFT code (54 atoms): 13 s on one H200.", "HSE06 band edges of the host in our DFT code (2 atoms): 6 s on 16 vCPUs (AMD EPYC).", "HSE06 relaxation, with a search for lower states, in our DFT code, 8 runs (55 atoms): 391 to 2,386 s each on 8 vCPUs (Intel Xeon).", "DD-RSH-CAM single point, with a search for lower states, in our DFT code (54 atoms): 16 s on one H200.", "DD-RSH-CAM relaxation, with a search for lower states, in our DFT code (54 atoms): 10 s on one H200.", "DD-RSH-CAM band edges of the host in our DFT code (2 atoms): 7 s on 16 vCPUs (AMD EPYC).", "DD-RSH-CAM relaxation, with a search for lower states, in our DFT code, 8 runs (55 atoms): 781 to 3,328 s each on 8 vCPUs (AMD EPYC, Intel Xeon).", "HSE06 single point, with a search for lower states, in our DFT code (55 atoms): 551 s on 8 vCPUs (Intel Xeon).", "DD-RSH-CAM single point, with a search for lower states, in our DFT code (55 atoms): 743 s on 8 vCPUs (Intel Xeon).", "HSE06 single point of a reference in our DFT code (2 atoms): 21 s on 8 vCPUs (AMD EPYC).", "r²SCAN+rVV10 single point, with a search for lower states, in our DFT code, 4 runs (54 to 55 atoms): 63 to 103 s each on 8 vCPUs (AMD EPYC, Intel Xeon).", "r²SCAN+rVV10 single point of a reference in our DFT code (2 atoms): 5 s on 8 vCPUs (AMD EPYC)."]}